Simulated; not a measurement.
{"formula": "PuNbO4", "space_group": "C2/c", "property": "band gap", "method": {"name": "HSE06, without phonons or spin–orbit coupling", "program": "dft", "known_error": "We have no test on such magnets, and in our tests on four magnetic dioxides of actinides HSE06 missed the measured gap by 0.3 eV on average."}, "notes": ["Spin–orbit coupling, which is left out, splits a partly filled f shell, and may change this gap markedly.", "Coordinates of k are in the reciprocal axes of the conventional cell.", "The remaining notes are on the crystal's structure and ground state.", "A partly filled 5f shell has several states in r²SCAN, and a calculation can end in one that is up to 0.1 eV per atom above the lowest, with another gap and another ranking of the magnetic orders.", "r²SCAN puts the filled 5f levels of plutonium too high and the empty ones too low, so the real gap may be much wider than r²SCAN's, as it was by 1.5 to 2 eV in our tests of three dioxides.", "r²SCAN can choose the wrong magnetic order, or give one to a crystal that really has none."], "caution": "The crystal's structure or ground state is in some doubt; see the notes after the results.", "structure": {"cell": {"a": 7.212, "b": 11.241, "c": 5.146, "beta": 130.91}, "sites": [["Pu", "4e", 0, 0.1311, 0.25], ["Nb", "4e", 0, 0.6029, 0.25], ["O", "8f", 0.151, 0.2913, 0.6598], ["O", "8f", 0.2374, 0.4692, 0.1975]], "relaxed_in": "r²SCAN", "starting_structure": "a calculated one, made by putting other elements into a structure from the Materials Project or the Crystallography Open Database and relaxing it with the learned potential PET-OMat"}, "values": {"band_gap_eV": 2.64, "gap_type": "indirect, but nearly direct", "valence_top_at": "Γ", "conduction_bottom_at": "zone-boundary point k = (0, 1, 0)", "least_direct_gap_eV": 2.67, "least_direct_gap_at": "zone-boundary point k = (0, 1, 0)", "band_gap_with_spin_orbit_eV": null}, "ground_state": {"method": "r²SCAN", "program": "dft", "energy_above_hull_meV_per_atom": 0, "band_gap_eV": 0.73, "band_gap_with_spin_orbit_eV": 0.58, "magnetic_order": "antiferromagnetic"}, "notes_on_the_results": {"notes": ["HSE06 with spin–orbit coupling isn't set up here for magnets. The change that the coupling makes in r²SCAN would leave a gap of 2.50 eV, but what it does to this partly filled shell there needn't hold in HSE06.", "The remaining notes are on the crystal's structure and ground state.", "The ground state's moments on plutonium are the spins alone, without the orbital moments that spin–orbit coupling brings. The real moments on plutonium, and their order, may be quite different, or they may vanish."]}, "run_times": {"this_property": ["HSE06 single point with band energies, 2 runs (12 atoms, 45 k-points, bands at 9 k-points, spin-polarised): 4.5 to 6.1 min each on 16 vCPUs (AMD EPYC).", "PBEsol+U single point, 2 runs (12 atoms, 16 k-points, spin-polarised): 7 to 8 s each on 4 vCPUs.", "PBEsol+U search for the lowest filling of the orbitals (12 atoms, 16 k-points, spin-polarised, light settings): 71 s on 4 vCPUs (Intel Xeon Platinum 8488C).", "Together these used 2.9 vCPU-hours."]}}